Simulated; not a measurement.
{"formula": "ScFeGe", "space_group": "Pnma", "property": "electric field gradients and quadrupole couplings", "method": {"name": "r²SCAN", "program": "dft", "known_error": "In our tests on 74 crystals, none a known magnet or with a U, 83 quadrupole couplings lay typically 10% from the measured ones, but small ones can be far off, and in four salts with nearly degenerate d orbitals Fe's Mössbauer splittings were mostly 1.6 to 3 times too large."}, "notes": ["The gradients are for atoms at rest. Vzz is the tensor's principal value of largest size. A coupling is the size of eQVzz/h, for the isotope's tabulated quadrupole moment Q (Stone, IAEA, INDC(NDS)-0833, 2021).", "The gradients are those of the magnetic state, whose order, uneven filling of the orbitals or slight distortion can give a site a gradient or an asymmetry that the structure's symmetry forbids. Where it makes a site's atoms differ, the largest is given. An NQR line leaves out the hyperfine field of that order, which would split it.", "The remaining notes are on the crystal's structure and ground state.", "r²SCAN puts the magnetic metals Cr, Fe and Co too low in energy beside many of their compounds, so one that has been made can seem unstable, most of all where that element is among its competing phases.", "r²SCAN can give a metal moments that are too large, or that the real one lacks, and can choose the wrong order."], "caution": "Some of these results are doubtful; see the notes after them.", "values": {"sites": {"Sc": {"Vzz_1e21_V_per_m2": -1.02, "asymmetry": 0.44, "Vzz_axis": "along c (towards a neighbouring Fe)", "isotope": "45Sc", "quadrupole_coupling_size_MHz": 5.4, "highest_NQR_line_MHz": 1.13}, "Fe": {"Vzz_1e21_V_per_m2": -1.0, "asymmetry": 0.07}, "Ge": {"Vzz_1e21_V_per_m2": 2.07, "asymmetry": 0.74, "isotope": "73Ge", "quadrupole_coupling_size_MHz": 9.79, "highest_NQR_line_MHz": 1.56}}}, "structure": {"cell": {"a": 6.717, "b": 3.745, "c": 7.774}, "sites": [["Sc", "4c", 0.043, 0.25, 0.1769], ["Fe", "4c", 0.1211, 0.25, 0.5515], ["Ge", "4c", 0.2528, 0.25, 0.8687]], "relaxed_in": "r²SCAN", "starting_structure": "a calculated one from the Open Quantum Materials Database"}, "ground_state": {"method": "r²SCAN", "program": "dft", "energy_above_hull_meV_per_atom": 12, "magnetic_order": "antiferromagnetic"}, "notes_on_the_results": {"notes": ["At Fe and Ge, a coarser mesh of k-points may change the gradient by up to a quarter, or by 0.04 × 10²¹ V/m² where it is small."]}, "run_times": {"this_property": ["r²SCAN single point with electric field gradients, 2 runs (12 atoms, spin-polarised): 64 s (480 k-points) and 2.4 min (924 k-points) on 16 vCPUs."]}}